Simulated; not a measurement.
{"formula": "C18H10N2SSe", "space_group": "Pmn2_1", "property": "orbital make-up of the electronic states", "method": {"name": "r²SCAN+rVV10, with Löwdin's projections of the states", "program": "our DFT code", "known_error": "In our tests on 61 crystals, our DFT code and VASP agreed within 0.05 eV on a centre and 1 point on a share nine times in ten, but another choice of orbitals often changes a share by 10 to 60% of itself, and typically moves a centre by 0.1 eV, or by 0.3 for an early metal's d and 0.7 for a metal's p."}, "notes": ["Our DFT code projects the states on free atoms' orbitals, made orthogonal by Löwdin's method, and our own script averages over energy, so counts and shares are approximate.", "A shell's centre is the mean energy of the middle 80% of its filled states, over all its element's atoms, and its marks are the means around their 10% and 90% points. Its count includes its share of the bonds, so a formally empty shell has one too.", "Energies are from the valence-band top, and states are counted down to −12 eV. A shell may have gaps between its marks, so its centre is a mean and needn't be a level. Weight in a distant band can pull a mark far out, and the centre too.", "The shares of the highest filled and the lowest empty state are means over any states that are degenerate with them. Those within 0.3 eV can differ, since a flatter band nearby can outweigh that state.", "The rest of the states lies in shells that aren't named, such as most elements' outer s, or in no orbital, as between the atoms.", "These states are calculated without spin–orbit coupling, which would split Se 4p.", "The remaining notes are on the crystal's structure and ground state.", "In a crystal of molecules, the gap in r²SCAN+rVV10 was typically 35 to 45% narrower than by G₀W₀ in our tests."], "caution": "Some of these results are doubtful; see the notes after them.", "structure": {"cell": {"a": 23.754, "b": 7.103, "c": 3.97}, "sites": [["C", "4b", 0.0576, 0.0174, 0], ["C", "4b", 0.0605, 0.8343, 0.113], ["C", "4b", 0.1042, 0.1378, 0.0527], ["C", "4b", 0.1097, 0.773, 0.2826], ["C", "4b", 0.1172, 0.59, 0.4157], ["C", "4b", 0.155, 0.9052, 0.3097], ["C", "4b", 0.1675, 0.5384, 0.5607], ["C", "4b", 0.2058, 0.8476, 0.4613], ["C", "4b", 0.2122, 0.6681, 0.5823], ["H", "4b", 0.0825, 0.491, 0.4037], ["H", "4b", 0.1014, 0.2827, 0.9654], ["H", "4b", 0.1731, 0.3966, 0.6564], ["H", "4b", 0.2398, 0.9486, 0.4786], ["H", "4b", 0.2518, 0.6271, 0.6958], ["N", "4b", 0.1515, 0.0852, 0.1947], ["Se", "2a", 0, 0.6633, 1.0326], ["S", "2a", 0, 0.1101, 0.7782]], "relaxed_in": "r²SCAN+rVV10", "starting_structure": "a measured one from the Crystallography Open Database"}, "values": {"filled_shells": {"C 2p": {"electrons_per_atom": 2.8, "centre_eV": -5.3, "lower_mark_eV": -10.0, "upper_mark_eV": -1.4}, "H 1s": {"electrons_per_atom": 0.7, "centre_eV": -6.21, "lower_mark_eV": -10.4, "upper_mark_eV": -3.5}, "N 2p": {"electrons_per_atom": 3.5, "centre_eV": -3.87, "lower_mark_eV": -9.4, "upper_mark_eV": -1.2}, "Se 4p": {"electrons_per_atom": 3.9, "centre_eV": -2.97, "lower_mark_eV": -6.8, "upper_mark_eV": -0.3}, "S 3p": {"electrons_per_atom": 3.9, "centre_eV": -3.47, "lower_mark_eV": -7.4, "upper_mark_eV": -0.4}}, "shares_within_0.3_eV_of_the_valence_band_top_percent": {"C 2p": 38, "Se 4p": 26, "S 3p": 24, "N 2p": 8, "the rest": 3}, "shares_within_0.3_eV_of_the_conduction_band_bottom_percent": {"C 2p": 78, "N 2p": 16, "Se 4p": 1, "the rest": 5}, "shares_of_the_highest_filled_state_percent": {"Se 4p": 52, "C 2p": 32, "N 2p": 9, "S 3p": 5, "the rest": 2}, "shares_of_the_lowest_empty_state_percent": {"C 2p": 80, "N 2p": 15, "the rest": 5}}, "ground_state": {"method": "r²SCAN+rVV10", "program": "our DFT code", "energy_above_hull_meV_per_atom": 242, "magnetic_order": "none"}, "notes_on_the_results": {"notes": ["What a shell has below the lowest energy that is counted, as in the 2s bands of N, O and F, is left out, so its count can be short. That limit may run through a band here, so the marks and centres of H 1s may depend on it.", "The remaining notes are on the crystal's structure and ground state.", "Its volume ends 6% smaller than in the measured structure from which it began. The calculation leaves out thermal and zero-point expansion."]}, "run_times": {"this_property": ["Our DFT code, r²SCAN+rVV10 single point with density of states (64 atoms, 84 k-points, 336-point k-mesh for the density of states): 2.2 min on 16 vCPUs (AMD EPYC)."]}}